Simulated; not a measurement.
{"formula": "Rb2U2O7", "space_group": "P2_1/c", "property": "Seebeck coefficient against doping and temperature", "of": {"carriers": "holes"}, "method": {"name": "Boltzmann equation at a constant relaxation time, on r²SCAN's bands with spin–orbit coupling", "program": "The DFT code and BoltzTraP2 26.3.1", "known_error": "In our only tests with gaps over 1 eV in r²SCAN, on three oxides and TiCoSb, whose gaps reach 2.2 eV, it fell short of all 14 measured coefficients, typically by a third. Our checks add no k-points between the lines that a note describes, so a value can occasionally be off by several times what they show, above all where many bands cross near an edge, as in a supercell."}, "notes": ["Each mass is that of one parabolic band with as many holes and the same conductivity or Seebeck coefficient.", "The values without an axis are for grains of all orientations side by side. In so low a symmetry the axes are the conductivity's principal ones, which are found anew at each doping and temperature.", "While one sign of carrier conducts, the coefficient depends on how the relaxation time changes with energy, and not on its length. The second set of values has scattering in proportion to the density of states, which in doped crystals missed measurements by more, nearly always falling short, and sometimes had the wrong sign.", "The highest power factor is sought among the dopings of 10¹⁷ to 10²¹ per cm³ that give the coefficient the carriers' own sign, and leave the Fermi level within 0.5 eV of the gap.", "Doping only moves the Fermi level in the static crystal's bands, which is crude at 10²¹ per cm³. Phonon drag and polarons are left out, and whether the crystal can be so doped or so heated isn't calculated.", "The remaining notes are on the crystal's structure and ground state.", "A real form can lie above another if it is made at high pressure or temperature. DFT can also misrank two forms, as r²SCAN puts rutile above anatase, and hcp Co above bcc.", "Where empty 5f levels set the gap, that in r²SCAN can be far narrower than a hybrid functional's, and we haven't tested it against measurement.", "With spin–orbit coupling a gap in r²SCAN is usually too narrow, so it needn't be nearer the real one than the gap without."], "caution": "Some of these results are doubtful; see the notes after them.", "structure": {"cell": {"a": 7.382, "b": 8.045, "c": 6.99, "beta": 108.72}, "sites": [["Rb", "4e", 0.4932, 0.1195, 0.2268], ["U", "4e", 0.0067, 0.6217, 0.7776], ["O", "2a", 0, 0, 0], ["O", "4e", 0.0153, 0.6387, 0.1092], ["O", "4e", 0.2587, 0.1371, 0.8087], ["O", "4e", 0.2729, 0.6193, 0.8665]], "relaxed_in": "r²SCAN", "starting_structure": "a measured one from the Crystallography Open Database"}, "values": {"net_doping_per_cm3": [1e+18, 1e+19, 1e+20, 1e+21], "seebeck_coefficient_microvolt_per_K": {"300 K": [637, 439, 246, 87], "600 K": [722, 523, 326, 140], "900 K": [758, 562, 364, 169]}, "seebeck_coefficient_with_scattering_by_density_of_states_microvolt_per_K": {"300 K": [585, 387, 196, 45], "600 K": [671, 473, 277, 100], "900 K": [716, 522, 325, 138]}, "seebeck_coefficient_by_axis_microvolt_per_K": {"best conducting": {"300 K": [636, 439, 252, 103], "600 K": [736, 538, 341, 152], "900 K": [769, 574, 376, 179]}, "second": {"300 K": [631, 432, 232, 51], "600 K": [681, 483, 284, 164], "900 K": [779, 585, 387, 192]}, "third": {"300 K": [649, 451, 258, 99], "600 K": [743, 545, 348, 85], "900 K": [710, 511, 312, 109]}}, "conductivity_over_relaxation_time_1e18_per_ohm_m_s": {"300 K": [0.0085, 0.085, 0.84, 7.1], "600 K": [0.007, 0.07, 0.69, 6.1], "900 K": [0.0058, 0.058, 0.57, 5.2]}, "conductivity_over_relaxation_time_by_axis_1e18_per_ohm_m_s": {"best conducting": {"300 K": [0.0098, 0.098, 0.97, 9.1], "600 K": [0.0089, 0.089, 0.88, 8.4], "900 K": [0.0078, 0.078, 0.78, 7.3]}, "second": {"300 K": [0.0095, 0.095, 0.92, 6.2], "600 K": [0.0063, 0.063, 0.61, 5.6], "900 K": [0.0055, 0.054, 0.54, 5.2]}, "third": {"300 K": [0.0063, 0.062, 0.62, 6.0], "600 K": [0.0059, 0.059, 0.59, 4.3], "900 K": [0.0042, 0.042, 0.41, 3.0]}}, "undoped_seebeck_coefficient_microvolt_per_K": {"900 K": -94}, "undoped_seebeck_coefficient_with_scattering_by_density_of_states_microvolt_per_K": {"900 K": -372}, "undoped_seebeck_coefficient_by_axis_microvolt_per_K": {"best conducting": {"900 K": -134}, "second": {"900 K": -328}, "third": {"900 K": 990}}, "undoped_conductivity_over_relaxation_time_1e18_per_ohm_m_s": {"900 K": 0.00042}, "undoped_conductivity_over_relaxation_time_by_axis_1e18_per_ohm_m_s": {"best conducting": {"900 K": 0.00059}, "second": {"900 K": 0.00053}, "third": {"900 K": 0.00014}}, "undoped_carriers_of_each_sign_per_cm3": {"900 K": 3.2e+16}, "fermi_level_below_the_valence_band_top_eV": {"300 K": [-0.13, -0.07, 0.0, 0.1], "600 K": [-0.32, -0.2, -0.07, 0.08], "900 K": [-0.52, -0.35, -0.16, 0.04]}, "conductivity_mass_in_electron_masses": {"300 K": [3.3, 3.3, 3.4, 4.0], "600 K": [4.0, 4.0, 4.1, 4.6], "900 K": [4.8, 4.8, 4.9, 5.5]}, "seebeck_mass_in_electron_masses": {"300 K": [3.0, 3.0, 3.1, 3.1], "600 K": [2.9, 2.9, 2.9, 2.8], "900 K": [2.6, 2.6, 2.6, 2.4]}, "highest_power_factor_over_relaxation_time_1e10_W_per_m_K2_s": {"300 K": 6.4, "600 K": 12, "900 K": 15}, "doping_at_that_power_factor_per_cm3": {"300 K": 4e+20, "600 K": 7e+20, "900 K": 8e+20}, "seebeck_coefficient_at_that_power_factor_microvolt_per_K": {"300 K": 148, "600 K": 172, "900 K": 185}, "gap_of_these_bands_eV": 1.59}, "ground_state": {"method": "r²SCAN", "program": "dft", "energy_above_hull_meV_per_atom": 12, "magnetic_order": "none"}, "notes_on_the_results": {"notes": ["Those differ slightly, which adds to the error of any difference between the runs, and can by itself fail a check.", "The bands have a gap of 1.59 eV, against a gap of 2.09 eV without spin–orbit coupling. r²SCAN puts empty f bands too low and filled ones too high, so these results would be unreliable if the narrow f bands of U lay near a band edge, which this calculation doesn't tell.", "Within 0.3 eV of their top, the valence bands have maxima at Γ (one valley).", "The sums count the calculated bands' states within 1.2 eV of the band edges, with BoltzTraP2's limit on the Fermi function's argument (fd._FD_XMAX) set to 60. For the second set, our script finds the mean squared velocity at each energy in bins of 0.005 meV, on up to eight randomly shifted k-meshes.", "BoltzTraP2 interpolated the bands from 288 k-points that symmetry leaves distinct, and misses further points near the edges by about 1 meV. The crystal's lattice planes lie up to 8.0 Å apart, so each k-point near a band edge was put on a line of 16 across the zone, at right angles to those planes. As a check, the sums were repeated with lines of half as many, and with a Fourier series that is smoother from one line to the next, each time with other random shifts. That changes the given tables of Seebeck coefficients and conductivities by 5% or less, with a coefficient's size taken as at least 86 μV/K and at most 500.", "The undoped values hang on the gap, and the coefficient above all on the assumption that electrons and holes have the same relaxation time. At 900 K they hold only for a perfect crystal, since a real one's defects can outnumber so few carriers. At 300 and 600 K so few carriers cross the gap that they aren't given.", "The remaining notes are on the crystal's structure and ground state.", "The crystal lies 12 meV per atom above another structure of this formula, one built by analogy with a form of Ba₂U₂O₇, in space group Imma."]}, "run_times": {"this_property": ["r²SCAN+SOC single point with band energies, 2 runs (22 atoms, 24 k-points): 69 s (bands at 40 k-points) and 89 s (bands at 75 k-points) on 16 vCPUs (Intel Xeon).", "r²SCAN+SOC single point with band energies (22 atoms, 24 k-points, bands at 207 k-points): 31 min on 16 vCPUs (Intel Xeon).", "BoltzTraP2, band interpolation and Boltzmann transport, 3 runs (22 atoms, 17 bands): from 33 s (148 irreducible k-points) to 42 s (288 irreducible k-points) on 4 vCPUs (AMD EPYC), summing to 1.9 min.", "BoltzTraP2, band interpolation and search for valleys (22 atoms, 17 bands, 87 irreducible k-points): 2 s on 4 vCPUs (Intel Xeon).", "Together these used 9.1 vCPU-hours."]}}